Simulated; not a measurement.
{"formula": "AgCu2InF8", "space_group": "I-4", "property": "refractive index and optical absorption", "method": {"name": "r²SCAN by independent particles, moved to HSE06's gap, without excitons, local fields, phonons or spin–orbit coupling", "program": "dft", "known_error": "We have no test on magnets, and in our tests on 54 other crystals with direct gaps over 1.2 eV, it missed the refractive index measured below the gap by 3% on average."}, "notes": ["Spin–orbit coupling, which is left out, may change the gap and this spectrum.", "The onsets share the error of HSE06's gap. In our tests on 44 magnetic insulators of 3d metals, HSE06 missed the measured gap, mostly an edge of absorption, by 0.7 eV on average, and was usually too wide.", "Coordinates of k are in the reciprocal axes of the conventional cell.", "The remaining notes are on the crystal's structure and ground state.", "r²SCAN can choose the wrong magnetic order, or give one to a crystal that really has none."], "caution": "Some of these results are doubtful; see the notes after them.", "values": {"refractive_index_at_long_wavelengths": 1.7, "electronic_permittivity": 2.88, "refractive_index_at_589_nm": 1.81, "refractive_index_at_589_nm_by_polarisation": {"across c": 1.86, "along c": 1.7}, "birefringence_at_long_wavelengths": 0.102, "birefringence_at_589_nm": 0.16, "abbe_number": null, "onset_of_direct_absorption_at_1_per_μm_eV": 2.7, "onset_above_band_gap_eV": 0.07, "onset_of_direct_absorption_at_10_per_μm_eV": 2.71, "direct_absorption_at_589_nm_per_μm": 0, "efficiency_of_an_ideal_solar_cell_0.5_μm_thick_by_direct_absorption_percent": 8.1}, "structure": {"cell": {"a": 5.406, "c": 10.274}, "sites": [["Ag", "2a", 0, 0, 0], ["Cu", "2b", 0, 0, 0.5], ["Cu", "2c", 0, 0.5, 0.25], ["In", "2d", 0, 0.5, 0.75], ["F", "8g", 0.1277, 0.3004, 0.5689], ["F", "8g", 0.1917, 0.7744, 0.1952]], "relaxed_in": "r²SCAN", "starting_structure": "a calculated one from the Alexandria database"}, "ground_state": {"method": "r²SCAN", "program": "dft", "energy_above_hull_meV_per_atom": 87, "magnetic_order": "ferromagnetic", "kind_of_order_is_decided_in_this_method": false}, "notes_on_the_results": {"notes": ["Every transition is moved up by 2.20 eV, which makes the least direct gap 2.70 eV, as in HSE06. The band gap in HSE06 is 2.63 eV, and without phonons nothing is absorbed between the two.", "The transition across r²SCAN's least direct gap, at a point near k = (0.6, 0.15, 0), is weak: its Kane energy 2|p|²/m is 0.03 eV, as a mean over polarisations (0.04 across c and 0.01 along c). No transition at that point up to 3.0 eV higher has a mean Kane energy of 1 eV. But absorption is strong just above that gap, so the transition across the least direct gap doesn't describe the edge.", "Up to 10 eV, the mean ε₂, smoothed by 0.1 eV, has peaks of 1.9 at 2.8 eV, 2.3 at 3.4 eV, 0.39 at 4.0 eV and 1.4 at 7.8 eV.", "The mean index rises by 0.2264 from 656 to 486 nm, for an Abbe number of 3.6, which doesn't count, since the crystal absorbs at or near those wavelengths.", "Sunlight (AM1.5G) offers 4.7 mA/cm² above the band gap of 2.63 eV, of which a film 500 nm thick on a mirror, with no reflection at its front, absorbs 3.8 by direct transitions. With only the radiative loss of a perfect absorber with that gap, a film's efficiency would be 8.1%. That is as uncertain as the absorption near the edge.", "The shift exceeds the gap that it corrects, so the strength of the absorption near the edge is uncertain. Where that absorption is strong, the index is uncertain too, even at long wavelengths. In a magnet one shift for all transitions is crude, and those within an ion's own shell, which colour many such crystals, are missing.", "The remaining notes are on the crystal's structure and ground state.", "The magnetic order is undecided, since the lowest states are too close to rank with confidence.", "Without a U, the gap in r²SCAN of a compound with moments on an open d shell can be several times too narrow."]}, "run_times": {"this_property": ["HSE06 single point with band energies (12 atoms, 4×4×4 k-mesh, bands at 3 k-points, spin-polarised): 54 s on 16 vCPUs (AMD EPYC).", "r²SCAN single point with independent-particle optics (12 atoms, 256 k-points, 98 bands, k·p interpolation between the k-points, spin-polarised): 93 s on 4 vCPUs (AMD EPYC).", "r²SCAN single point with independent-particle optics (12 atoms, 256 k-points, 1 k-point for the optics, 16 empty bands, spin-polarised): 90 s on 4 vCPUs (AMD EPYC).", "Together these used 27 vCPU-minutes."]}}